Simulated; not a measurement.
{"formula": "PdSbO4", "space_group": "Pnc2", "property": "relaxed structure and formation energy", "method": {"name": "r²SCAN", "program": "dft", "known_error": "On oxides and halides in our tests, it missed measured formation enthalpies by 0.07 eV per atom and volumes by 1% on average. Its competing phases and elements may have used any of our builds. Put on one zero, their energies agreed within 0.13 meV per atom in nine of ten, but about one magnetic run in fifty ended in another state."}, "notes": ["A learned potential took the relaxation's first steps, and DFT finished it. No distortion of lower symmetry was looked for, except any that an order of spins or orbitals brings, so the crystal may be unstable against one.", "The values with spin–orbit coupling rest on a further run, with no atom moved and the spins started along c. All the others leave it out.", "The hull is built from a list of measured and predicted phases of these elements, in the same method. Most of those were relaxed by a learned potential and then loosely by DFT, which in a few left the potential's cell as it was.", "In our tests the cohesive energies of 22 transition metals missed by 0.4 eV per atom on average, and a compound carries its elements' errors in proportion.", "A label such as O1 counts that element's sites, in the structure's order.", "The formation energy is relative to fcc Pd (ferromagnetic in r²SCAN, unlike the real metal; the moments lower that metal by about 10 meV per Pd atom), rhombohedral Sb and O₂ molecules.", "Without a U, r²SCAN can turn an insulating oxide or halide with moments into a metal.", "r²SCAN can give a metal moments that are too large, or that the real one lacks, and can choose the wrong order."], "caution": "Some of these results are doubtful; see the notes after them.", "structure": {"cell": {"a": 5.305, "b": 4.599, "c": 5.607}, "sites": [["Pd", "2a", 0, 0, 0], ["Sb", "2b", 0.5, 0, 0.3045], ["O", "4c", 0.1816, 0.227, 0.257], ["O", "4c", 0.3466, 0.7415, 0.5426]], "relaxed_in": "r²SCAN", "before_relaxation": {"source": "a calculated one from the Alexandria database", "space_group": "Pnc2", "cell": {"a": 5.255, "b": 4.695, "c": 5.796}, "sites": [["Pd", "2a", 0, 0, 0], ["Sb", "2b", 0.5, 0, 0.3046], ["O", "4c", 0.1823, 0.2305, 0.256], ["O", "4c", 0.3348, 0.7355, 0.5383]]}}, "values": {"formation_energy_eV_per_atom": -1.029, "energy_above_hull_meV_per_atom": 23, "cohesive_energy_eV_per_atom": 4.03, "band_gap_eV": 0.0, "states_at_fermi_level_per_eV_per_atom": 0.23, "unenhanced_sommerfeld_coefficient_mJ_per_K2_per_mol_of_atoms": 0.55, "density_g_per_cm3": 7.09, "volume_Å3_per_atom": 11.4, "magnetic_order": "antiferromagnetic", "kind_of_order_is_decided_in_this_method": true, "net_moment_μB_per_formula_unit": 0.0, "formation_energy_with_spin_orbit_eV_per_atom": -1.025, "band_gap_with_spin_orbit_eV": 0.0, "states_at_fermi_level_with_spin_orbit_per_eV_per_atom": 0.24, "dimensions_of_bonding": 3, "is_polar": true, "nearest_neighbours_Å": {"Sb–O": 1.96, "Pd–O": 2.02}, "neighbours": {"Pd": "6 O (2 at 2.02, 2 at 2.09 and 2 at 2.16 Å) [PdO₆ octahedron, angles 77 to 99°]", "Sb": "6 O (2 at 1.96, 2 at 2.00 and 2 at 2.01 Å) [SbO₆ octahedron, angles 81 to 97°]", "O1": "1 Sb at 2.00 Å and 2 Pd at 2.02 and 2.09 Å", "O2": "2 Sb at 1.96 and 2.01 Å and 1 Pd at 2.16 Å"}, "shortest_distances_of_other_pairs_Å": {"Pd–Sb": 3.15, "Pd–Pd": 3.63, "Sb–Sb": 3.63}, "lowest_mixture_of_other_formulas": [{"formula": "Pd2SbO6", "space_group": "P4_2/mnm", "share_of_atoms": 0.5, "formation_energy_eV_per_atom": -0.866, "structure_is_from": "Alexandria"}, {"formula": "PdSb2O6", "space_group": "P4_2/mnm", "share_of_atoms": 0.5, "formation_energy_eV_per_atom": -1.233, "structure_is_by_analogy": true}], "energy_above_that_mixture_meV_per_atom": 21}, "notes_on_the_results": {"notes": ["The states at the Fermi level are averaged over about 0.1 eV. Its bands overlap so little that this average may be what gives it most of them, so they and the Sommerfeld coefficient are only rough.", "Through its 6 O, Pd shares edges with 2 Sb, and corners with 4 Pd (Pd–O–Pd 124°) and 4 Sb. Through its 6 O, Sb shares edges with 2 Pd, and corners with 4 Pd and 4 Sb (Sb–O–Sb 131°).", "The crystal lies 23 meV per atom above another structure of this formula, one from OQMD in space group I4_1md. That structure has a formation energy of −1.052 eV per atom and 11.6 Å³ per atom, and is listed with 12 atoms in its primitive cell. On its own mesh of k-points, that structure's gap is zero in r²SCAN (a full calculation may find another magnetic order, and a gap that differs by about 1 eV).", "It has no gap, as the valence and conduction bands overlap, by at least 0.10 eV.", "With spin–orbit coupling it has no gap, as the valence and conduction bands overlap by at least 0.11 eV. Without it there is none, as they overlap by at least 0.10 eV. The two overlaps come from different k-points, so a change in them needn't all be the coupling's."]}, "run_times": {"relaxation_and_ground_state": ["The learned potential PET-MAD, first guess at the structure, which DFT may not use (12 atoms): 9 s on 4 vCPUs (Intel Xeon).", "r²SCAN single point, 8 runs (12 atoms): from 13 s (200 k-points, light settings) to 25 s (250 k-points, spin-polarised, light settings) on 4 vCPUs (AMD EPYC), summing to 2.7 min.", "r²SCAN single point, 16 runs (spin-polarised): from 8 s (24 atoms, 96 k-points, light settings) to 54 s (24 atoms, 384 k-points) on 16 vCPUs, summing to 6.8 min.", "r²SCAN relaxation, 7 runs (spin-polarised): from 26 s (12 atoms, 300 k-points, 8 steps) to 1.8 min (24 atoms, 150 k-points, 10 steps) on 16 vCPUs (AMD EPYC), summing to 5.4 min.", "r²SCAN single point with band energies, 3 runs (24 atoms, 384 k-points, spin-polarised): from 27 s (bands at 15 k-points) to 89 s (bands at 174 k-points) on 16 vCPUs (AMD EPYC), summing to 2.7 min.", "r²SCAN single point with density of states (24 atoms, 64 k-points, 512-point k-mesh for the density of states, spin-polarised): 31 s on 16 vCPUs (AMD EPYC).", "r²SCAN+SOC single point with density of states (24 atoms, 64 k-points, 512-point k-mesh for the density of states): 64 s on 16 vCPUs (AMD EPYC).", "r²SCAN+SOC single point with band energies (24 atoms, 64 k-points, bands at 15 k-points): 36 s on 16 vCPUs (AMD EPYC).", "Together these used 4.8 vCPU-hours."]}}